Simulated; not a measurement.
{"material": "AlN with Sc on 33.3% of the cation sites, as a (0001) film at -3% biaxial strain", "series": ["AlN with n Sc on cation sites, in a cell of 48 formula units, as a film at -3% strain: the number n changes", "AlN with 16 Sc on cation sites, in a cell of 48 formula units, as a film: the strain changes", "AlN with 16 X on cation sites, in a cell of 48 formula units, as a film at -3% strain: the element X changes"], "method": "Plane-wave PAW DFT in our DFT code, with static nuclei, in a neutral periodic cell of 48 formula units, Al32Sc16N48. Structures were searched with the learned potential PET-MAD, which also proposed the steps, and relaxed on r²SCAN+rVV10's forces at the k-point (¼, ¼, ¼). Values in r²SCAN, PBEsol and LDA are each relaxed again in that functional, on its own lattice, and HSE06's are single points on the r²SCAN+rVV10 structures. Energies, gaps and charges are taken on four k-points that include Γ, after a search for lower electronic states, which also tries spin in the main method, and in the others if the gap is narrow. A gap is between the last filled and the first empty level there, a defect's included. The smooth cutoff is centred at 570 eV, or 510 eV in HSE06. The film is a bulk cell with no surfaces, whose plane is held at this strain from the same composition's stress-free wurtzite phase (positive is tensile). Its height is free. The cations are in one fixed quasi-random arrangement. Coordinations are Hoppe's effective ones, with their weighted bond lengths. The dopants' and vacancies' sites aren't searched again in the reversed state, so it can differ in energy. Uniform reversal is a climbing elastic band on which the columns of atoms along c are held in step. The atoms are otherwise free. A barrier is its top over the starting state. That top wasn't tested for a second unstable direction, so a lower way may lie beside it. The polarisation is half the charge that a reversal moves along c, by Berry phases. Those phases, and the images' and the reversed state's energies, are at (¼, ¼, ¼). The steepest slope is the field along c at which the band's own path would run downhill throughout. Nothing is relaxed in a field, so it only estimates the intrinsic coercive field. Real films switch by nuclei and moving walls, at lower fields. The free path holds no atoms, and its barrier depends on the cell's size. It was searched with PET-MAD, on which its way between the saddles rests. The other methods have only the saddle that is highest in the main one.", "known_errors": ["The checks against measurements give mean differences, for r²SCAN+rVV10 unless another method is named. Our marks were set beforehand. A value's is in brackets, and changes between compositions or stresses have to be within 50% of their size, with 80% going the right way.", "The polarisation, against the remanent one of AlScN, AlBN, AlYN, AlGdN, GaScN and ZnMgO films: 7% off on 15 values (mark 10%); the changes are 37% off; 6 of 6 go the right way. This met our marks.", "The steepest slope of a uniform reversal's energy against its polarisation, in stress-free cells, against alloy films' coercive fields: 4.0 times as large on 9 values (mark 50%). This missed our marks. In clamped AlScN it's 6 times. Films switch by nuclei and moving walls.", "That slope's relative changes, against those of coercive fields: the changes are 39% off; 12 of 14 go the right way. This met our marks.", "Barriers have no measured values. Other dopants weren't checked, nor the effects of vacancies.", "VASP's r²SCAN+rVV10 differs by 1% on 6 barriers (of 228 meV per formula unit on average).", "In undoped crystals, on 24 barriers (of 409 meV per formula unit on average), the differences from the RPA are 3% for r²SCAN+rVV10, 4% for r²SCAN, 8% for PBEsol, 4% for LDA and 2% for HSE06.", "The free path is searched twice, the second time harder, and the lower sound one is kept. ", "Our DFT code warns that the Berry phases' mesh is coarse, but 2×2×4 k-points changed 7 polarisations by 0.2% at most.", "Another quasi-random arrangement of the dopants changed 12 uniform barriers by 4% on average, and 19 meV per formula unit at most."], "starting_state": {"r²SCAN+rVV10": {"a_A": 3.164, "c_A": 5.167, "c_over_a": 1.633, "mean_u": 0.3799, "least_and_most_buckling_of_a_column_A": [0.45, 0.72], "volume_per_cation_site_A3": 22.39, "by_element": {"Al": {"coordination": 4.0, "bond_A": 1.886, "bader_charge_e": 2.5}, "Sc": {"coordination": 4.0, "bond_A": 2.049, "bader_charge_e": 1.86}, "N": {"coordination": 3.8, "bond_A": 1.923, "bader_charge_e": -2.29}}, "mean_stress_in_the_plane_GPa": -10.1}, "gap_eV": {"r²SCAN+rVV10": 3.96, "HSE06": 4.86}}, "uniform_reversal": {"by the layered hexagonal structure": {"motion": "Each buckled layer flattens, and buckles the other way.", "barrier_meV_per_formula_unit": {"r²SCAN+rVV10": 467.8, "r²SCAN": 476.7, "PBEsol": 417.3, "LDA": 415.9, "HSE06": 462.3}, "polarisation_uC_per_cm2": {"r²SCAN+rVV10": 129.2, "r²SCAN": 129.3, "PBEsol": 128.2, "LDA": 129.6}, "steepest_slope_as_a_field_there_and_back_MV_per_cm": {"r²SCAN+rVV10": [36.2, 36.2], "r²SCAN": [36.5, 36.5], "PBEsol": [33.1, 33.2], "LDA": [33.8, 33.9]}, "reversed_state's_energy_meV_per_formula_unit": {"r²SCAN+rVV10": 1.5, "r²SCAN": 1.5, "PBEsol": 1.2, "LDA": 1.3}, "r²SCAN+rVV10": {"anions'_mean_travel_against_the_cations_A": 1.241, "effective_charge_of_an_anion_over_that_travel_e": -2.91, "images": {"charge_switched_uC_per_cm2": [0.0, 6.2, 17.4, 36.1, 62.2, 94.0, 129.5, 165.7, 197.6, 223.5, 241.8, 252.5, 258.4], "energy_meV_per_formula_unit": [0.0, 17.3, 70.6, 162.8, 289.7, 413.8, 467.3, 411.7, 285.7, 159.9, 69.5, 18.1, 1.5], "largest_force_left_eV_per_A": 0.03}}, "top": {"r²SCAN+rVV10": {"a_A": 3.164, "c_A": 4.651, "c_over_a": 1.47, "mean_u": 0.5002, "least_and_most_buckling_of_a_column_A": [-0.01, 0.01], "volume_per_cation_site_A3": 20.16, "by_element": {"Al": {"coordination": 3.1, "bond_A": 1.782, "bader_charge_e": 2.52}, "Sc": {"coordination": 3.9, "bond_A": 1.987, "bader_charge_e": 1.83}, "N": {"coordination": 3.1, "bond_A": 1.827, "bader_charge_e": -2.29}}, "mean_stress_in_the_plane_GPa": -47.4}, "gap_eV": {"r²SCAN+rVV10": 1.88, "HSE06": 2.62}}}}, "lowest_free_path_found": {"search": "PET-MAD relaxed 10 paths, towards 1 reversed state. The one that was kept, by its r²SCAN+rVV10 top, began as the route by the layered hexagonal structure, taken by single columns. It has 24 high summits in PET-MAD, of which r²SCAN+rVV10 refined 1.", "barrier_meV_per_formula_unit": {"r²SCAN+rVV10": 68.8, "r²SCAN": 63.2, "PBEsol": 69.0, "LDA": 73.8, "HSE06": 61.2}, "r²SCAN+rVV10": {"barrier_eV_per_cell": 3.3, "barrier_over_the_lowest_uniform_one": 0.15, "columns_at_the_top": {"under a fifth of the way": 8, "on their way": 1, "over four fifths of the way": 15}}, "top": {"r²SCAN+rVV10": {"a_A": 3.164, "c_A": 5.321, "c_over_a": 1.682, "mean_u": 0.5375, "least_and_most_buckling_of_a_column_A": [-0.79, 0.76], "volume_per_cation_site_A3": 23.06, "by_element": {"Al": {"coordination": 3.9, "bond_A": 1.876, "bader_charge_e": 2.5}, "Sc": {"coordination": 4.0, "bond_A": 2.058, "bader_charge_e": 1.88}, "N": {"coordination": 3.7, "bond_A": 1.917, "bader_charge_e": -2.29}}, "mean_stress_in_the_plane_GPa": -8.9}, "gap_eV": {"r²SCAN+rVV10": 3.45, "HSE06": 4.3}}}, "changes": {"from": "AlN with Sc on 33.3% of the cation sites, as a (0001) film at 0% biaxial strain", "the barrier to uniform reversal by the layered hexagonal structure, in meV per formula unit": {"r²SCAN+rVV10": 239.0, "r²SCAN": 235.9, "PBEsol": 231.9, "LDA": 239.2, "HSE06": 234.9, "methods_agree_on_the_sign": "yes"}, "the barrier on the lowest free path found, in meV per formula unit": {"r²SCAN+rVV10": 6.9, "r²SCAN": 3.9, "PBEsol": 9.1, "LDA": 12.6, "HSE06": 2.9, "methods_agree_on_the_sign": "yes"}, "the polarisation that reverses by the layered hexagonal structure, in μC/cm²": {"r²SCAN+rVV10": 18.7, "r²SCAN": 18.0, "PBEsol": 19.8, "LDA": 21.0, "methods_agree_on_the_sign": "yes"}}, "r²SCAN+rVV10_structure_at_the_top_by_the_layered_hexagonal_structure": {"cell_A": [[9.491, 0.0, 0.0], [0.0, 10.959, 0.0], [0.0, 0.0, 9.302]], "fractional_positions": {"Al": "0.0020 0.0192 0.9709; 0.1607 0.2507 0.9625; 0.9981 0.1629 0.2385; 0.9930 0.0050 0.4692; 0.1588 0.2494 0.4761; 0.9905 0.1697 0.7020; 0.1557 0.4169 0.7119; 0.9984 0.6776 0.2164; 0.1648 0.9271 0.2267; 0.9903 0.5006 0.4684; 0.9928 0.6675 0.7181; 0.1611 0.9229 0.7134; 0.3324 0.1656 0.2189; 0.5014 0.4045 0.2281; 0.5064 0.2458 0.4774; 0.3342 0.4956 0.9687; 0.5022 0.7357 0.9636; 0.5046 0.9186 0.2276; 0.5092 0.7474 0.4760; 0.5091 0.9120 0.7122; 0.8348 0.2488 0.9732; 0.6656 0.1608 0.2214; 0.6742 0.9981 0.4731; 0.8262 0.2480 0.4680; 0.6737 0.1615 0.7230; 0.8365 0.4135 0.7149; 0.6663 0.4976 0.9714; 0.8372 0.9250 0.2182; 0.6737 0.5002 0.4706; 0.8300 0.7546 0.4710; 0.6777 0.6685 0.7169; 0.8402 0.9211 0.7203", "Sc": "0.1618 0.4095 0.2228; 0.9981 0.4956 0.9650; 0.1665 0.7593 0.9689; 0.1573 0.7540 0.4691; 0.3384 0.9963 0.9707; 0.5014 0.2534 0.9715; 0.3418 0.0029 0.4692; 0.3264 0.1674 0.7211; 0.5102 0.4179 0.7172; 0.3334 0.6651 0.2206; 0.3343 0.4904 0.4709; 0.3318 0.6691 0.7186; 0.6673 0.9964 0.9680; 0.8319 0.4105 0.2234; 0.8297 0.7577 0.9670; 0.6703 0.6663 0.2234", "N": "0.9992 0.0035 0.2271; 0.1646 0.2316 0.2290; 0.9928 0.1683 0.4727; 0.1457 0.4120 0.4622; 0.0007 0.0079 0.7133; 0.1462 0.2568 0.7103; 0.9981 0.1783 0.9682; 0.1789 0.4097 0.9736; 0.9968 0.5181 0.2135; 0.1572 0.7633 0.2215; 0.9818 0.6608 0.4794; 0.1566 0.9311 0.4652; 0.9962 0.5014 0.7218; 0.1503 0.7600 0.7166; 0.9991 0.6678 0.9563; 0.1541 0.9333 0.9752; 0.3393 0.0010 0.2239; 0.4997 0.2418 0.2197; 0.3328 0.1838 0.4787; 0.5199 0.4069 0.4801; 0.3372 0.9842 0.7175; 0.5132 0.2401 0.7279; 0.3200 0.1717 0.9618; 0.5007 0.4289 0.9638; 0.3441 0.4866 0.2315; 0.5003 0.7606 0.2276; 0.3423 0.6713 0.4711; 0.5190 0.9096 0.4766; 0.3201 0.4906 0.7083; 0.5169 0.7486 0.7119; 0.3393 0.6567 0.9672; 0.5026 0.8931 0.9635; 0.6679 0.9978 0.2205; 0.8317 0.2330 0.2312; 0.6653 0.1602 0.4678; 0.8332 0.4123 0.4665; 0.6719 0.9985 0.7210; 0.8286 0.2509 0.7100; 0.6781 0.1695 0.9764; 0.8189 0.4076 0.9721; 0.6542 0.4902 0.2280; 0.8434 0.7647 0.2179; 0.6722 0.6647 0.4652; 0.8359 0.9173 0.4747; 0.6875 0.5089 0.7136; 0.8337 0.7574 0.7210; 0.6612 0.6563 0.9743; 0.8516 0.9315 0.9646"}}, "run_times": ["one route's r²SCAN+rVV10 relaxations and elastic bands in our DFT code, with starts and steps from PET-MAD (96 atoms): 713 s on 8 vCPUs (AMD EPYC).", "a search for paths with PET-MAD, and its r²SCAN+rVV10 saddles in our DFT code, 2 runs (96 atoms): 2,217 to 4,625 s each on 16 vCPUs (AMD EPYC).", "r²SCAN+rVV10 single points in our DFT code, with a search for lower electronic states and Bader charges (96 atoms): 261 s on 16 vCPUs (AMD EPYC).", "the phases, bands and saddle relaxed again in r²SCAN, in our DFT code, with steps from PET-MAD (96 atoms): 638 s on 8 vCPUs (AMD EPYC).", "r²SCAN single points in our DFT code, with a search for lower electronic states (96 atoms): 111 s on 16 vCPUs (AMD EPYC).", "the phases, bands and saddle relaxed again in PBEsol, in our DFT code, with steps from PET-MAD (96 atoms): 419 s on 8 vCPUs (AMD EPYC).", "PBEsol single points in our DFT code, with a search for lower electronic states (96 atoms): 25 s on 16 vCPUs (AMD EPYC).", "the phases, bands and saddle relaxed again in LDA, in our DFT code, with steps from PET-MAD (96 atoms): 551 s on 8 vCPUs (AMD EPYC).", "LDA single points in our DFT code, with a search for lower electronic states (96 atoms): 28 s on 16 vCPUs (AMD EPYC).", "HSE06 single points in our DFT code, with a search for lower electronic states (96 atoms): 25 s on one H200.", "r²SCAN+rVV10 single points in our DFT code, with a search for lower electronic states and Berry phases (96 atoms): 228 s on 16 vCPUs (AMD EPYC).", "r²SCAN single points in our DFT code, with a search for lower electronic states and Berry phases (96 atoms): 202 s on 16 vCPUs (AMD EPYC).", "PBEsol single points in our DFT code, with a search for lower electronic states and Berry phases (96 atoms): 61 s on 16 vCPUs (AMD EPYC).", "LDA single points in our DFT code, with a search for lower electronic states and Berry phases (96 atoms): 59 s on 16 vCPUs (AMD EPYC)."]}